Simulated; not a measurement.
{"formula": "Na3CeU2N6", "space_group": "C2/m", "property": "magnetic ordering temperature, exchange couplings and magnons", "method": {"name": "r²SCAN linear response, with a classical Monte Carlo", "program": "The DFT code and UppASD 6.0.2", "known_error": "Our tests had too few crystals with such spins to give its error."}, "notes": ["These values belong to the calculated collinear order, which may well not be the real one, and another order would have others.", "The spins are turned slightly, with all the electrons free to relax, and the energy is mapped on E = −Σ J e·e over pairs of unit vectors, so a positive J favours parallel spins.", "The response is on a k-mesh of 48 points, with 492 empty bands and a smearing of 0.05 eV.", "The Curie–Weiss temperature is much rougher than an ordering temperature, and can have the wrong sign where couplings compete.", "With the same couplings, quantum spins S would have mean-field and Curie–Weiss temperatures (S + 1)/S times as large as these classical ones.", "The remaining notes are on the crystal's structure and ground state.", "A partly filled 5f shell has several states in r²SCAN, and a calculation can end in one that is up to 0.1 eV per atom above the lowest, with another gap and another ranking of the magnetic orders. In our tests against measurement, r²SCAN bound U₂N₃ too strongly, by 0.12 to 0.15 eV per atom, though it had UN's formation energy right.", "The ground state's moments on uranium are the spins alone, without the orbital moments that spin–orbit coupling brings. The real moments on uranium, and their order, may be quite different, or they may vanish.", "r²SCAN puts the filled 5f levels of uranium too high and the empty ones too low, so the real gap may be much wider than r²SCAN's.", "The ground state's band edges weren't searched for again with spin–orbit coupling, so its gap with that may be too wide. The ground state's two gaps alone don't show whether spin–orbit coupling has inverted the bands.", "With spin–orbit coupling a gap in r²SCAN is usually too narrow, unless the bands are inverted, so it needn't be nearer the real one than the gap without.", "r²SCAN can choose the wrong magnetic order, or give one to a crystal that really has none."], "caution": "Some of these results are doubtful; see the notes after them.", "structure": {"cell": {"a": 15.113, "b": 3.541, "c": 6.938, "beta": 101.89}, "sites": [["Na", "2a", 0, 0, 0], ["Na", "4i", 0.3311, 0, 0.6643], ["Ce", "2c", 0, 0, 0.5], ["U", "4i", 0.3328, 0, 0.1673], ["N", "4i", 0.1591, 0, 0.6307], ["N", "4i", 0.1842, 0, 0.048], ["N", "4i", 0.4763, 0, 0.2672]], "relaxed_in": "r²SCAN", "starting_structure": "a calculated one from the Alexandria database"}, "values": {"neel_temperature_K": null}, "ground_state": {"method": "r²SCAN", "program": "dft", "energy_above_hull_meV_per_atom": 4, "magnetic_order": "antiferromagnetic"}, "notes_on_the_results": {"notes": ["Because of the f moments of U, none of the figures below is given as a value.", "In this calculation it is an insulator, with a gap of 0.42 eV. That is judged on a k-mesh, between whose points so narrow a gap may close. Its spins are U 0.99 μB, with what they induce around them. Spin–orbit coupling is left out, and the functional describes the f moments of U badly, so what follows may be far from the truth.", "The chief couplings in meV, each with the first atom's number of such neighbours and how their spins lie: U–U −4.79 (1 at 3.52 Å, opposed), −0.43 (1 at 5.96 Å, parallel), −0.24 (1 at 5.98 Å, parallel), +0.58 (1 at 6.10 Å, opposed), +0.11 (2 at 7.08 Å, opposed).", "All of one atom's couplings add up to: U +3.23 meV. In such a sum each counts as positive where it favours this order. The model fades them out between 7 and 14 Å, and each sum is of the faded ones, though the chief couplings are given whole. In the model, parallel spins lie 3.9 meV per spin above this order, with the structure held.", "Cooled in UppASD, the model ends in another collinear order, 1.3 meV per spin below this order. That gain is 45.3% of the cooled state's energy. In that state the U–U pairs at 5.96 Å that are parallel in this order have a mean cosine of −1.00, and the U–U pairs at 6.10 Å that are opposed in this order have a mean cosine of +1.00.", "In a classical Monte Carlo (UppASD) the cooled state orders at 5.0 K, against 23 K in mean field. That state isn't the collinear order that was calculated. Couplings from small turns may not hold so far from the calculated order, so they suggest only that turning some spins would lower it. The Curie–Weiss temperature is −18 K for these classical spins.", "In our tests this response put near neighbours' couplings up to about 4 meV too far in favour of the order that it started from. With couplings as weak as these, that can decide whether the order is stable, and raise its temperature and its magnons' energies and speeds.", "The remaining notes are on the crystal's structure and ground state.", "In its magnetic order, a distortion shifts atoms by up to 0.05 Å, which is averaged out in the structure that is given."]}, "run_times": {"this_property": ["r²SCAN single point (48 atoms, 3×3×3 k-mesh, spin-polarised, light settings): 58 s on 16 vCPUs (Intel Xeon).", "r²SCAN single point with exchange couplings (48 atoms, 48 k-points, spin-polarised): 31 min on 32 vCPUs (Intel Xeon).", "UppASD, classical Heisenberg Monte Carlo temperature scan with the model's ground state (4 spins and 120 couplings per cell, supercells of some thousands of spins): 18 s on 16 vCPUs (Intel Xeon).", "Together these used 17 vCPU-hours."]}}